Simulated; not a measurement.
{"formula": "NaInGa2I4", "space_group": "P2/m", "property": "spin–orbit splittings at the band edges", "method": {"name": "r²SCAN with spin–orbit coupling", "program": "dft", "known_error": "In our tests on 11 semiconductors with no atom heavier than tellurium, r²SCAN's split-off energies were typically 5% under the measured ones (in Carrier and Wei, arXiv:cond-mat/0403409), while its gaps are usually too narrow, and its spin splittings have had only one test against measurement (Sakano et al., arXiv:1205.3005)."}, "notes": ["The bands, and so the gap, were made self-consistent with spin–orbit coupling, with no atom moved.", "The crystal has an inversion, which with time reversal keeps every level twofold, so no band's spins are split.", "Coordinates of k are in the reciprocal axes of the conventional cell.", "The remaining notes are on the crystal's structure and ground state.", "The gap of a halide in r²SCAN+rVV10 is typically 25 to 35% too narrow, by our tests."], "values": {"r²SCAN_gap_without_the_coupling_eV": 1.28, "r²SCAN_gap_with_the_coupling_eV": 1.23, "valence_top_at": "Γ", "conduction_bottom_at": "zone-boundary point k = (0.5, 0.5, −0.5)", "valence_spin_splitting_meV": 0, "valence_spin_splitting_coefficient_α_eV_Å": 0, "conduction_spin_splitting_meV": 0, "conduction_spin_splitting_coefficient_α_eV_Å": 0}, "structure": {"cell": {"a": 8.051, "b": 4.64, "c": 8.13, "beta": 109.22}, "sites": [["Na", "1a", 0, 0, 0], ["In", "1f", 0, 0.5, 0.5], ["Ga", "1e", 0.5, 0.5, 0], ["Ga", "1g", 0.5, 0, 0.5], ["I", "2m", 0.2584, 0, 0.7644], ["I", "2n", 0.25, 0.5, 0.2389]], "relaxed_in": "r²SCAN+rVV10", "starting_structure": "a calculated one from the Alexandria database"}, "ground_state": {"method": "r²SCAN+rVV10", "program": "dft", "energy_above_hull_meV_per_atom": 103, "magnetic_order": "none"}, "notes_on_the_results": {"notes": ["Without the coupling, neither edge is a threefold level that lies clear of the other bands, so no split-off energy is given."]}, "run_times": {"this_property": ["r²SCAN single point, 2 runs (8 atoms): 9 s (32 k-points) and 20 s (128 k-points) on 4 vCPUs (Intel Xeon).", "r²SCAN single point with band energies (8 atoms, 32 k-points, bands at 96 k-points): 6 s on 16 vCPUs (AMD EPYC).", "r²SCAN single point with band energies (8 atoms, 32 k-points, bands at 22 k-points): 15 s on 4 vCPUs (Intel Xeon).", "r²SCAN+SOC single point with band energies (8 atoms, 32 k-points, with a search for the band edges over many further k-points): 12 s on 16 vCPUs (Intel Xeon).", "Together these used 7.7 vCPU-minutes."]}}